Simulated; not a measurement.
{"step": "Al(N(CH3)2)(Me-amd)* → Al(Me-amd)* + N(CH3)2*", "abbreviations": {"Me-amd": "N,N'-dimethylacetamidinate, C4H9N2"}, "face": "Ni₂Al₃(10-11)", "about": "Part of a network of reactions for the thermal atomic layer deposition of Ni2Al3 on itself. The slab was cut from the crystal at rev-vdW-DF2's lattice (a = 4.023, c = 4.895 Å), and is 8.5 Å thick, with its lowest 56% of atoms held and Al outermost. In rev-vdW-DF2 it had the lowest surface energy of 27 endings of 9 low-index faces that aren't polar, each in its smallest cell, at chemical potentials midway between those of the film's equilibria with its two neighbouring solids. In rev-vdW-DF2's tests of this slab with Cl, CO and an adatom, a finer k-mesh than the energies' moved an energy of adsorption by up to 0.01 eV (0.9%), a wider cell (where the site was the same) by 0.01 eV (0.9%), and more held layers by 0.04 eV (2.9%), where the percentages are of those energies' mean size.", "method": "Plane-wave PAW DFT in our DFT code. rev-vdW-DF2 made the structures and vibrations, from starts that learned potentials proposed, and r²SCAN+rVV10, optB88-vdW and RPBE are single points on those structures. optB88-vdW is close kin to rev-vdW-DF2, so their agreement shows little, and RPBE has no dispersion, so it binds large fragments too weakly. A star marks what is adsorbed. Each fragment is alone in its cell on a clean face, where a film that grows is crowded and rough. Energies are electronic, with no zero-point energy unless they say so. The slab is Al96Ni48, with its lowest 80 atoms held, in a cell of 1.93 nm² by 25 Å, with a dipole correction. Its k-mesh is 2×2 shifted for structures and 3×3 for energies, which are extrapolated from a Gaussian smearing of 0.2 eV. Each energy had a search for lower electronic states. rev-vdW-DF2's also tested for a magnet, and the other methods have spin only where it found one. Wavenumbers are with the slab held still, so by the reduced mass the stretch of a bond to one of its atoms is too low, by up to about half where that atom is much the lighter. Reactants and products are each at their lowest found, and apart, from runs that aren't among those timed here. Atoms count as bonded within 1.22 times the sum of their covalent radii plus 0.1 Å, and hollows of different stacking aren't told apart.", "search": "The learned potential PET-MAD began 18 scans and 40 guesses with the bonds half made, and refined the lowest, which it also tried at 24 other places. Another learned potential climbed from 32 copies of the lowest tops. DFT tried 2 of the lowest paths, and a lower one may exist. Moves between sites and conformers are taken to be faster than the step. One calculator jumped between all these structures, which is the likely cause of any warning on its trajectory's energy.", "known_errors": ["Against 15 barriers of small molecules on Ru, Rh, Ir and NiAl, derived from measurements (three are those of functionals that match molecular beams, one of them RPBE), the mean absolute error was 0.41 eV (46% of the mean size) in rev-vdW-DF2, 0.50 (55%) in r²SCAN+rVV10, 0.35 (39%) in optB88-vdW and 0.16 (18%) in RPBE. On average rev-vdW-DF2 put the 7 from the gas 0.56 eV (77%) too low, the 5 splittings on the surface 0.29 eV (31%) too low and the 3 recombinations 0.28 eV (22%) too high. In rev-vdW-DF2, 29 differences between them of over 0.2 eV (0.87 on average) were 58% off, and 86% had the right sign. So rev-vdW-DF2 missed our pass mark (0.2 eV and 25%, with differences under 50% off and 85% right in sign). RPBE met it. Trends between faces are barely tested. No measured case had a halogen, a precursor or a large ligand, or was on Mo or a silicide.", "In all 26 whole reactions that were checked against tabulated enthalpies (of metal halides, carbonyls and RuO₄), all four methods put the way from the gaseous precursor to the film too far uphill, by a mean 1.6 to 1.9 eV a molecule (47% to 57% of the mean size). Their spread doesn't show this error, and how it's shared among the steps is unknown.", "A random 162 steps were searched again on PET-MAD alone, about three times as hard and from another seed. In rev-vdW-DF2 its top was over 0.1 eV lower (about 14% of a typical barrier) in 24, and that much higher in 11. Only 10 of the lower ones were converged saddles that lead to the products, and those were at most 0.5 eV lower.", "As a test of the program alone, VASP made r²SCAN+rVV10 single points on the same structures for 1099 steps of smaller fragments without spin. Its barriers differed from our DFT code's by a mean 0.004 eV (0.6% of their mean size), and by at most 0.03."], "outcome": "The top is a saddle that was converged on DFT's forces, with a negative curvature along its mode. DFT relaxations from its two sides gave the structures before and after it. Those could stop at 0.05 eV/Å, so either may be a shelf and no true minimum.", "top_above_the_reactants_eV": {"rev-vdW-DF2": 0.63, "r²SCAN+rVV10": 0.81, "optB88-vdW": 0.67, "RPBE": 0.88, "range": "0.25 eV, 33% of their mean size (0.18 eV without RPBE)"}, "reaction_energy_eV": {"rev-vdW-DF2": -0.28, "r²SCAN+rVV10": -0.26, "optB88-vdW": -0.21, "RPBE": 0.04, "range": "0.32 eV, 162% of their mean size (0.07 eV without RPBE)", "signs": "differ, but only by RPBE's"}, "rates": {"about": "By transition-state theory, at kT/h over the highest in free energy of the top and the two sides, with no tunnelling, diffusion or count of equivalent paths. Where two fragments meet, a constant is per site, and is to be multiplied by both coverages. The adsorbate's atoms vibrate harmonically on a rigid slab, with imaginary modes and those under 50 cm⁻¹ raised to that, which understates the entropy of what is loosely bound.", "°C": [200, 300, 400], "forward": {"rev-vdW-DF2_zero_point_change_to_the_top_eV": -0.04, "rev-vdW-DF2_prefactor_over_the_top_at_300_°C_per_s": "8.0e+11", "log10_rate_constant_per_s": {"rev-vdW-DF2": [5.6, 6.7, 7.5], "r²SCAN+rVV10": [3.6, 5.1, 6.1], "optB88-vdW": [5.1, 6.3, 7.2], "RPBE": [2.9, 4.5, 5.7], "range": [2.7, 2.2, 1.8], "range_without_RPBE": [2.0, 1.6, 1.4]}}, "backward": {"rev-vdW-DF2_zero_point_change_to_the_top_eV": -0.04, "rev-vdW-DF2_prefactor_over_the_top_at_300_°C_per_s": "1.8e+13", "log10_rate_constant_per_s": {"rev-vdW-DF2": [3.9, 5.6, 6.8], "r²SCAN+rVV10": [2.2, 4.2, 5.6], "optB88-vdW": [4.3, 5.9, 7.0], "RPBE": [4.8, 6.3, 7.4], "range": [2.6, 2.1, 1.8], "range_without_RPBE": [2.1, 1.7, 1.4]}}}, "in_rev-vdW-DF2": {"apart": {"Al(N(CH3)2)(Me-amd)*": "Al to 3 Al; N to 1 Al (×2); C to 1 Al", "Al(Me-amd)*": "Al to 4 Al; N to 1 Al; C to 1 Al; N to 2 Al", "N(CH3)2*": "N to 2 Al"}, "along_the_path": {"before": {"eV_against_the_top_on_the_structures_mesh": -0.13, "parting_Al1–N6_Å": 2.03, "bonded": "Al to 3 Al; N to 1 Al (×3); C to 1 Al"}, "top": {"eV_against_the_top_on_the_structures_mesh": 0.0, "parting_Al1–N6_Å": 2.57, "bonded": "Al to 3 Al; N to 1 Al (×3); C to 1 Al"}, "after": {"eV_against_the_top_on_the_structures_mesh": -0.77, "parting_Al1–N6_Å": 4.89, "bonded": "Al to 3 Al; N to 2 Al; N to 1 Al (×2); C to 1 Al"}}, "at_the_top": {"bonds_to_the_slab_Å": {"Al1–Al(s)": [2.47, 2.89, 3.12], "N6–Al(s)": [1.97], "N15–Al(s)": [2.0], "C16–Al(s)": [2.11], "N21–Al(s)": [2.02]}, "own_bonds_Å": {"C2–N6": 1.47, "N6–C7": 1.47, "Al1–N15": 2.08, "C11–N15": 1.48, "N15–C16": 1.52, "C16–C17": 1.52, "Al1–N21": 1.98, "C16–N21": 1.54, "N21–C22": 1.48}, "bader_charge_e": -2.23, "bader_charges_e": {"Al1": 1.0, "C2": 0.32, "N6": -1.36, "C7": 0.3, "C11": 0.31, "N15": -1.44, "C16": -0.04, "C17": 0.02, "N21": -1.49, "C22": 0.31}, "work_function_eV": {"clean": 3.88, "with_it": 3.4}, "largest_move_of_a_slab_atom_Å": 0.38, "wavenumbers_cm-1": "86i 82 85 108 111 133 137 169 197 200 226 228 240 248 254 256 273 305 307 325 344 351 366 403 465 484 529 639 705 727 889 996 1021 1026 1052 1063 1066 1067 1098 1101 1109 1114 1130 1168 1190 1349 1373 1390 1395 1398 1409 1419 1422 1424 1432 1440 1442 1446 1456 1457 2844 2847 2893 2898 2900 2903 2905 2927 2947 2959 2961 2980 2984 2990 3006", "structure_Å": "Al1 0.00 0.00 2.02; C2 0.14 -3.31 2.99; H3 0.02 -2.93 4.03; H4 -0.87 -3.43 2.56; H5 0.59 -4.32 3.06; N6 0.94 -2.38 2.19; C7 2.25 -2.22 2.83; H8 2.83 -1.43 2.31; H9 2.15 -1.90 3.88; H10 2.85 -3.16 2.82; C11 -0.15 2.89 3.11; H12 -0.35 2.50 4.12; H13 -0.62 3.89 3.03; H14 0.94 3.02 3.01; N15 -0.60 1.99 2.04; C16 -2.07 1.56 2.03; C17 -2.86 2.10 3.21; H18 -2.87 3.20 3.18; H19 -2.46 1.80 4.20; H20 -3.90 1.78 3.15; N21 -1.98 0.02 2.03; C22 -2.83 -0.71 2.98; H23 -2.64 -1.79 2.85; H24 -3.90 -0.54 2.79; H25 -2.62 -0.46 4.03; Al(s) 0.60 -0.08 -0.37; Al(s) -2.09 -0.63 0.13; Al(s) -0.03 2.54 0.20; Al(s) 0.99 -2.70 0.25; Al(s) -2.86 2.15 0.17"}}, "notes": ["Whatever has over nine atoms other than H is in a wider cell than the rest. Each energy is taken against its own cell's clean slab."], "run_times": ["a search for a fragment's poses with the learned potential PET-MAD (169 atoms): 1,647 s on 16 vCPUs (AMD EPYC).", "a search for a step's saddles with the learned potential PET-MAD (169 atoms): 1,639 s on 16 vCPUs (AMD EPYC).", "rev-vdW-DF2 search for a saddle and its ends in our DFT code, with the learned potential PET-MAD choosing the steps (169 atoms): 1,239 s on 16 vCPUs (AMD EPYC).", "rev-vdW-DF2 relaxation of a slab in our DFT code (144 atoms): 128 s on 16 vCPUs (Intel Xeon).", "rev-vdW-DF2 single point on a slab in our DFT code, with a search for lower electronic states, 3 runs (144 to 169 atoms): 90 to 1,933 s each on 16 vCPUs (Intel Xeon).", "r²SCAN+rVV10 single point on a slab in our DFT code, with a search for lower electronic states, 2 runs (144 to 169 atoms): 363 to 366 s each on 16 vCPUs (AMD EPYC, Intel Xeon).", "optB88-vdW single point on a slab in our DFT code, with a search for lower electronic states, 2 runs (144 to 169 atoms): 88 to 227 s each on 16 vCPUs (AMD EPYC, Intel Xeon).", "RPBE single point on a slab in our DFT code, with a search for lower electronic states, 2 runs (144 to 169 atoms): 75 to 97 s each on 16 vCPUs (AMD EPYC).", "searches for saddles and their ends with a learned potential, and not DFT (169 atoms): 34 s on one shared H100.", "rev-vdW-DF2 force constants of an adsorbate by finite differences in our DFT code, 5 runs (169 atoms): 886 to 2,095 s each on 16 vCPUs (AMD EPYC, Intel Xeon)."]}